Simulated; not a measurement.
{"formula": "CaCuAu", "space_group": "P-6m2", "property": "optical response and colour of a metal", "method": {"name": "r²SCAN", "program": "dft", "known_error": "In our tests on 21 metals, its reflectance near 633 nm missed the measured one by 4 percentage points in the median, but by 19 to 28 in copper, TiN and AuAl₂, and in an earlier test by 38 in VN."}, "notes": ["The spectrum is that of independent particles, without local fields or spin–orbit coupling. The free electrons' damping isn't calculated, but taken as 0.1 eV. The transitions between bands are smeared by 0.1 eV, and their lifetimes, which would smooth peaks and dips, are left out.", "r²SCAN puts the filled d bands of Cu and Au too high, so any transitions from them begin too low, in a true metal by some tenths of an eV.", "The lowest plasmon is taken as the first energy at which ε₁ rises through zero with an ε₂ under 2, or under 5 if that zero is sharp. The strongest peak of energy loss can lie far higher."], "values": {"unscreened_plasma_energy_of_free_electrons_eV": 5.91, "least_unscreened_plasma_energy_over_polarisations_eV": 4.79, "polarisation_of_plasmon_and_onset": "across c", "lowest_plasmon_eV": 7.64, "interband_onset_eV": null, "reflectance_percent": {"450 nm": 46, "550 nm": 52, "633 nm": 55, "650 nm": 54}, "permittivity_at_633_nm": {"ε1": -8.1, "ε2": 8.2}, "dip_in_reflectance": {"wavelength_nm": 500, "reflectance_percent": 45}, "interband_ε2": {"0.5 eV": 38, "0.75 eV": 7.9, "1 eV": 3.6, "1.25 eV": 6.9, "1.5 eV": 19, "2 eV": 7.1, "3 eV": 9.4, "5 eV": 3.1}, "plasmonic_quality_−ε1/ε2_at_633_nm": 0.99, "colour_CIELAB": {"L*": 77, "a*": 4, "b*": 6, "C*": 8}, "sunlight_absorbed_by_an_opaque_piece_percent": 37, "daylight_through_a_10_nm_film_percent": 42, "width_of_hyperbolic_range_eV": 0.39, "absorption_of_a_small_sphere_in_water_um2_per_um3": {"400 to 700 nm": 22, "700 to 1350 nm": 12}, "mean_interband_ε2_from_800_to_2500_nm": 11}, "structure": {"cell": {"a": 4.395, "c": 3.763}, "sites": [["Ca", "1a", 0, 0, 0], ["Cu", "1d", "1/3", "2/3", 0.5], ["Au", "1f", "2/3", "1/3", 0.5]], "relaxed_in": "r²SCAN", "starting_structure": "a calculated one from the Alexandria database"}, "ground_state": {"method": "r²SCAN", "program": "dft", "energy_above_hull_meV_per_atom": 83, "magnetic_order": "none"}, "notes_on_the_results": {"notes": ["A reflectance is a flat surface's at normal incidence, and the colour is that of its mirror reflection in daylight. They and ε are means over polarisations. The film is free-standing, and the sunlight is AM1.5G. The sphere is far smaller than the wavelength, and a value for a range is a mean over photon energy. The dip is the lowest clear local minimum from 390 to 750 nm, and its place is only rough.", "The crystal is so anisotropic that the film is calculated from the whole tensor of ε, and not from its mean. The film's value is the daylight that passes through flat grains which are much wider than the wavelength, averaged over all their orientations, for unpolarised light that falls face on. A single crystal 10 nm thick would pass 37 to 47%, depending on its orientation. A film whose grains are far smaller than its thickness would pass 43%, by Bruggeman's effective medium. We haven't tested either model of the grains against a measured film, and grains of a size between them can give a value outside both.", "The free electrons' plasma energy is 5.91 eV (6.4 across c and 4.8 along c). The plasmon is given for light polarised across c, where the crystal conducts best. That polarisation's ε₁ first rises through zero at 1.26 eV, but with an ε₂ of 13 that is too damped to count as a plasmon. The lowest zero that is sharp, or has little loss, is the plasmon at 7.64 eV. By axis, the lowest plasmons are: 7.64 eV (a zero at 1.26 eV is too damped) across c and 1.73 eV along c.", "Up to 8 eV, the mean ε₂ of the transitions between bands has local peaks of 19 at 1.5 eV, 9.9 at 2.7 eV and 4.3 at 5.8 eV. For light polarised across c, the ε₂ of the transitions between bands is already over 1 at 0.3 eV, the lowest energy that is looked at, so no onset is given. A clear window, in which it stays under 1 just above the plasmon, is looked for only where the plasmon lies under 5 eV.", "At 633 nm, by axis, ε is −14 + 11i across c and 4.8 + 2.1i along c. Depending on the polarisation, it reflects 75% across c and 16% along c, a contrast of 59 points.", "Between 0.5 and 5 eV, a small sphere of it in water absorbs with its most prominent peak at 4.32 eV, where its cross-section for each volume is 110 μm² per μm³ and ε is −2.4 + 3.2i for the polarisation that absorbs most. The sphere's plasmon needs ε₁ near −3.5 and a small ε₂.", "From 1.84 eV to 2.23 eV the crystal is hyperbolic: ε₁ is negative for one polarisation and positive for another, and in both larger in size than ε₂. The loss matters least at 2.08 eV, where ε is −11 + 8.0i across c and 6.9 + 4.4i along c. Its lower end is set by the negative ε₁, and just beyond it ε is −16 + 16i across c. Its upper end is set by the positive ε₁, and just beyond it ε is 7.1 + 7.3i along c."]}, "run_times": {"this_property": ["r²SCAN single point with independent-particle optics (3 atoms, 1,200 k-points, 49 bands, k·p interpolation between the k-points): 54 s on 4 vCPUs (Intel Xeon)."]}}